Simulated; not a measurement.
{"formula": "C10H13NO4", "space_group": "P-1", "property": "electric field gradients and quadrupole couplings", "method": {"name": "r²SCAN+rVV10", "program": "dft", "known_error": "In our tests on 74 crystals, 83 quadrupole couplings of various elements lay typically 10% from the measured ones, and within 25% four times in five, though small ones can be far off."}, "notes": ["The gradients are for atoms at rest. Vzz is the tensor's principal value of largest size. A coupling is the size of eQVzz/h, for the isotope's tabulated quadrupole moment Q (Stone, IAEA, INDC(NDS)-0833, 2021). A site's number counts its element's sites in the structure's order.", "Our tests had no ²H, and no ¹⁴N in a molecule. Where water or a CH₃, NH₃ or NH₄ group turns, a measured coupling is an average, and can be far smaller.", "The remaining notes are on the crystal's structure and ground state.", "In a crystal of molecules, the gap in r²SCAN+rVV10 was typically 35 to 45% narrower than by G₀W₀ in our tests."], "caution": "Some of these results are doubtful; see the notes after them.", "values": {"sites": {"C1": {"Vzz_1e21_V_per_m2": 4.23, "asymmetry": 0.5}, "C2": {"Vzz_1e21_V_per_m2": -3.41, "asymmetry": 0.67}, "C3": {"Vzz_1e21_V_per_m2": 3.36, "asymmetry": 0.18}, "C4": {"Vzz_1e21_V_per_m2": 0.8, "asymmetry": 0.13}, "C5": {"Vzz_1e21_V_per_m2": -1.39, "asymmetry": 0.11}, "C6": {"Vzz_1e21_V_per_m2": 1.3, "asymmetry": 0.18}, "C7": {"Vzz_1e21_V_per_m2": 1.23, "asymmetry": 0.75}, "C8": {"Vzz_1e21_V_per_m2": -4.59, "asymmetry": 0.82}, "C9": {"Vzz_1e21_V_per_m2": -3.34, "asymmetry": 0.71}, "C10": {"Vzz_1e21_V_per_m2": 1.02, "asymmetry": 0.64}, "H1": {"Vzz_1e21_V_per_m2": 2.83, "asymmetry": 0.03, "isotope": "2H", "quadrupole_coupling_size_MHz": 0.196, "highest_NQR_line_MHz": 0.148}, "H2": {"Vzz_1e21_V_per_m2": 2.76, "asymmetry": 0.04, "isotope": "2H", "quadrupole_coupling_size_MHz": 0.191, "highest_NQR_line_MHz": 0.145}, "H3": {"Vzz_1e21_V_per_m2": 2.68, "asymmetry": 0.07, "isotope": "2H", "quadrupole_coupling_size_MHz": 0.185, "highest_NQR_line_MHz": 0.142}, "H4": {"Vzz_1e21_V_per_m2": 2.76, "asymmetry": 0.06, "isotope": "2H", "quadrupole_coupling_size_MHz": 0.19, "highest_NQR_line_MHz": 0.146}, "H5": {"Vzz_1e21_V_per_m2": 2.78, "asymmetry": 0.04, "isotope": "2H", "quadrupole_coupling_size_MHz": 0.192, "highest_NQR_line_MHz": 0.146}, "H6": {"Vzz_1e21_V_per_m2": 2.77, "asymmetry": 0.04, "isotope": "2H", "quadrupole_coupling_size_MHz": 0.192, "highest_NQR_line_MHz": 0.145}, "H7": {"Vzz_1e21_V_per_m2": 3.29, "asymmetry": 0.09, "isotope": "2H", "quadrupole_coupling_size_MHz": 0.227, "highest_NQR_line_MHz": 0.176}, "H8": {"Vzz_1e21_V_per_m2": 2.81, "asymmetry": 0.03, "isotope": "2H", "quadrupole_coupling_size_MHz": 0.194, "highest_NQR_line_MHz": 0.147}, "H9": {"Vzz_1e21_V_per_m2": 2.82, "asymmetry": 0.03, "isotope": "2H", "quadrupole_coupling_size_MHz": 0.195, "highest_NQR_line_MHz": 0.148}, "H10": {"Vzz_1e21_V_per_m2": 2.64, "asymmetry": 0.03, "isotope": "2H", "quadrupole_coupling_size_MHz": 0.182, "highest_NQR_line_MHz": 0.138}, "H11": {"Vzz_1e21_V_per_m2": 2.8, "asymmetry": 0.03, "isotope": "2H", "quadrupole_coupling_size_MHz": 0.194, "highest_NQR_line_MHz": 0.147}, "H12": {"Vzz_1e21_V_per_m2": 2.79, "asymmetry": 0.03, "isotope": "2H", "quadrupole_coupling_size_MHz": 0.193, "highest_NQR_line_MHz": 0.146}, "H13": {"Vzz_1e21_V_per_m2": 2.82, "asymmetry": 0.04, "isotope": "2H", "quadrupole_coupling_size_MHz": 0.195, "highest_NQR_line_MHz": 0.148}, "O1": {"Vzz_1e21_V_per_m2": -14.3, "asymmetry": 0.18, "isotope": "17O", "quadrupole_coupling_size_MHz": 8.85, "highest_NQR_line_MHz": 2.64}, "O2": {"Vzz_1e21_V_per_m2": 15.8, "asymmetry": 0.65, "isotope": "17O", "quadrupole_coupling_size_MHz": 9.78, "highest_NQR_line_MHz": 2.74}, "O3": {"Vzz_1e21_V_per_m2": 15.5, "asymmetry": 0.66, "isotope": "17O", "quadrupole_coupling_size_MHz": 9.57, "highest_NQR_line_MHz": 2.68}, "O4": {"Vzz_1e21_V_per_m2": -14.0, "asymmetry": 0.32, "isotope": "17O", "quadrupole_coupling_size_MHz": 8.65, "highest_NQR_line_MHz": 2.54}, "N": {"Vzz_1e21_V_per_m2": -4.82, "asymmetry": 0.57, "Vzz_axis": "at 86° to the line to its nearest atom, an H", "isotope": "14N", "quadrupole_coupling_size_MHz": 2.38, "highest_NQR_line_MHz": 2.13}}}, "structure": {"cell": {"a": 5.323, "b": 8.801, "c": 10.173, "alpha": 92.8, "beta": 91.6, "gamma": 101.45}, "sites": [["C", "2i", 0.0164, 0.2424, 0.0508], ["C", "2i", 0.0412, 0.1013, 0.2532], ["C", "2i", 0.0434, 0.6724, 0.1598], ["C", "2i", 0.1426, 0.3487, 0.4738], ["C", "2i", 0.1408, 0.229, 0.1728], ["C", "2i", 0.2299, 0.8578, 0.0023], ["C", "2i", 0.2927, 0.7834, 0.1296], ["C", "2i", 0.3163, 0.2418, 0.4271], ["C", "2i", 0.3815, 0.331, 0.21], ["C", "2i", 0.4813, 0.2016, 0.5372], ["H", "2i", 0.0194, 0.2912, 0.5477], ["H", "2i", 0.0214, 0.3756, 0.3935], ["H", "2i", 0.0657, 0.2781, 0.7657], ["H", "2i", 0.0708, 0.5591, 0.1894], ["H", "2i", 0.2004, 0.9763, 0.0193], ["H", "2i", 0.258, 0.4556, 0.5191], ["H", "2i", 0.2747, 0.4198, 0.9794], ["H", "2i", 0.3567, 0.8703, 0.2096], ["H", "2i", 0.3776, 0.8648, 0.9296], ["H", "2i", 0.3587, 0.1352, 0.6073], ["H", "2i", 0.4453, 0.7191, 0.1142], ["H", "2i", 0.3847, 0.8668, 0.5011], ["H", "2i", 0.4125, 0.692, 0.4119], ["O", "2i", 0.1336, 0.0078, 0.7771], ["O", "2i", 0.1684, 0.0986, 0.3713], ["O", "2i", 0.4864, 0.3161, 0.3308], ["O", "2i", 0.5045, 0.4269, 0.1404], ["N", "2i", 0.1032, 0.3453, 0.9651]], "relaxed_in": "r²SCAN+rVV10", "starting_structure": "a measured one from the Crystallography Open Database"}, "ground_state": {"method": "r²SCAN+rVV10", "program": "dft", "energy_above_hull_meV_per_atom": 155, "magnetic_order": "none"}, "notes_on_the_results": {"notes": ["By Löwdin's projections, N's p orbital along the axis of Vzz holds 1.50 electrons, and the two across it 1.24 each on average. These counts move charge from anions to cations, so they compare only between sites with like neighbours, and to about 0.03 electron. In our tests such counts followed large changes of a gradient, but not always those of about 10%.", "Where the asymmetry is near 1, Vzz's sign and axis say little.", "The remaining notes are on the crystal's structure and ground state.", "Its volume ends 9% smaller than in the measured structure from which it began. The calculation leaves out thermal and zero-point expansion."]}, "run_times": {"this_property": ["r²SCAN+rVV10 single point with electric field gradients (56 atoms, 84 k-points): 23 s on 16 vCPUs (Intel Xeon).", "r²SCAN+rVV10 single point (56 atoms, 84 k-points): 35 s on 16 vCPUs (AMD EPYC).", "Together these used 15 vCPU-minutes."]}}